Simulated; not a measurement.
{"formula": "Li2SeO4·H2O", "space_group": "P2_1", "property": "relaxed structure and formation energy", "method": {"name": "r²SCAN", "program": "dft", "known_error": "On oxides and halides in our tests, it missed measured formation enthalpies by 0.07 eV per atom and volumes by 1% on average. Its competing phases and elements may have used any of our builds. Put on one zero, their energies agreed within 0.13 meV per atom in nine of ten, but about one magnetic run in fifty ended in another state."}, "notes": ["The hull is built from a list of measured and predicted phases of these elements, in the same method. Most of those were relaxed by a learned potential and then loosely by DFT, which in a few left the potential's cell as it was.", "The formation energy leaves out zero-point energy, which matters with so much hydrogen.", "A label such as Li1 counts that element's sites, in the structure's order.", "The formation energy is relative to bcc Li, H₂ molecules, trigonal Se and O₂ molecules.", "The relaxed crystal is itself among the listed phases, one from the Materials Project.", "The gap in r²SCAN is typically 20 to 30% too narrow, by our tests."], "structure": {"cell": {"a": 5.568, "b": 4.955, "c": 8.501, "beta": 107.4}, "sites": [["Li", "2a", 0.058, 0, 0.3989], ["Li", "2a", 0.1823, 0.4905, 0.0023], ["H", "2a", 0.4462, 0.0901, 0.3113], ["H", "2a", 0.4775, 0.1834, 0.4863], ["Se", "2a", 0.2175, 0.9916, 0.7931], ["O", "2a", 0.0564, 0.8702, 0.6121], ["O", "2a", 0.1089, 0.8613, 0.9366], ["O", "2a", 0.1736, 0.3209, 0.7909], ["O", "2a", 0.4163, 1.0303, 0.4127], ["O", "2a", 0.4862, 0.4131, 0.1726]], "relaxed_in": "r²SCAN", "before_relaxation": {"source": "a calculated one from the Materials Project", "space_group": "P2_1", "cell": {"a": 5.696, "b": 5.107, "c": 8.575, "beta": 106.78}, "sites": [["Li", "2a", 0.0504, 0, 0.3936], ["Li", "2a", 0.1881, 0.4892, 0.0084], ["H", "2a", 0.4466, 0.1102, 0.3246], ["H", "2a", 0.4946, 0.0741, 0.5109], ["Se", "2a", 0.2162, 0.9894, 0.7917], ["O", "2a", 0.0492, 0.8727, 0.6116], ["O", "2a", 0.1141, 0.8571, 0.9384], ["O", "2a", 0.1751, 0.3142, 0.7951], ["O", "2a", 0.4025, 0.9986, 0.406], ["O", "2a", 0.4911, 0.4104, 0.1843]]}}, "values": {"formation_energy_eV_per_atom": -1.406, "energy_above_hull_meV_per_atom": 6, "cohesive_energy_eV_per_atom": 3.86, "band_gap_eV": 5.06, "gap_is_direct": false, "least_direct_gap_eV": 5.08, "density_g_per_cm3": 2.59, "volume_Å3_per_atom": 11.19, "magnetic_order": "none", "dimensions_of_bonding": 3, "is_polar": true, "nearest_neighbours_Å": {"H–O": 0.97, "Se–O": 1.63, "Li–O": 1.91}, "neighbours": {"Li1 and Li2": "4 O at 1.91 to 1.97 Å [LiO₄ tetrahedron, angles 101 to 119°]", "H1": "1 O at 0.97 Å, facing 1 O at 2.04 Å (O–H···O 146°)", "H2": "1 O at 0.98 Å, facing 1 O at 1.93 Å (O–H···O 167°)", "Se": "4 O (1 at 1.63 and 3 at 1.65 Å) [SeO₄ tetrahedron]", "O1, O2 and O3": "1 Se at 1.65 Å and 2 Li at 1.93 to 1.97 Å", "O4": "2 H at 0.97 and 0.98 Å (102° apart) and 1 Li at 1.97 Å", "O5": "1 Se at 1.63 Å and 1 Li at 1.91 Å"}, "shortest_distances_of_other_pairs_Å": {"Li–Li": 3.19}, "lowest_mixture_of_other_formulas": [{"formula": "Li2SeO4", "space_group": "R-3", "share_of_atoms": 0.7, "formation_energy_eV_per_atom": -1.569, "structure_is_from": "the Materials Project"}, {"formula": "H2O", "space_group": "Cmc2_1", "share_of_atoms": 0.3, "formation_energy_eV_per_atom": -1.045, "structure_is_from": "the Materials Project"}], "energy_above_that_mixture_meV_per_atom": 6}, "measured": ["Measured: density 2.56 g/cm³ (298 K).", "Measured: density 2.56 g/cm³ (monoclinic).", "Measured: formation enthalpy -1419 kJ/mol for Li2H2SeO5, or -1.471 eV/atom (298.15 K, National Bureau of Standards evaluation of thermochemical measurements).", "Measured: formation enthalpy -1420 kJ/mol for Li2SeO4(H2O) (single crystal, 298.15 K, solution calorimetry).", "Measured: volume 11.30 Å³/atom (293 K, diffraction)."], "notes_on_the_results": {"notes": ["DFT reaches this structure both by itself and after a learned potential has taken the relaxation's first steps. No distortion of lower symmetry was looked for, except any that an order of spins or orbitals brings, so the crystal may be unstable against one.", "Through its 4 O, Li1 shares corners with 3 Li (Li–O–Li 111 to 113°) and 3 Se. Through its 4 O, Li2 shares corners with 3 Li (Li–O–Li 111 to 113°) and 4 Se. Through its 4 O, Se shares corners with 7 Li.", "Another structure of this formula, a measured one (COD 2201760) in space group P2_1 too, lies 4 meV per atom below the crystal, which counts as a tie, and has nearly the same volume.", "No moments survive from a start with parallel spins.", "The band gap is indirect, from a point near k = (0, 0.38, 0) to Γ. The least direct gap lies at Γ. Here k is in the reciprocal axes of the conventional cell."]}, "run_times": {"relaxation_and_ground_state": ["The learned potential PET-MAD, first guess at the structure, which DFT may not use (20 atoms): 21 s on 4 vCPUs (AMD EPYC).", "r²SCAN single point, 2 runs (20 atoms, 36 k-points, spin-polarised): 21 to 22 s each on 4 vCPUs (AMD EPYC).", "r²SCAN single point (20 atoms, 200 k-points): 11 s on 16 vCPUs (AMD EPYC).", "r²SCAN relaxation (20 atoms, 36 k-points, 5 steps): 10 s on 16 vCPUs (AMD EPYC).", "r²SCAN relaxation (20 atoms, 24 k-points, 7 steps): 23 s on 4 vCPUs (AMD EPYC).", "r²SCAN single point with band energies (20 atoms, 36 k-points, bands at 113 k-points): 17 s on 16 vCPUs (AMD EPYC).", "r²SCAN single point with band energies (20 atoms, 36 k-points, bands at 15 k-points): 17 s on 4 vCPUs (AMD EPYC).", "Together these used 17 vCPU-minutes."]}}